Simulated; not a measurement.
{"material": "amorphous Sb₅₃As₁₀Te₃₀S₇", "family": "selector and phase-change alloys", "design": {"base": "Sb", "second": "As", "second_percent": 10, "third": "Te", "third_percent": 30, "fourth": "S", "fourth_percent": 7}, "nominal_atomic_percent": {"As": 10.0, "S": 7.0, "Sb": 53.0, "Te": 30.0}, "method": "One cell of this glass, which learned potentials quenched from the melt and DFT then relaxed. One cell's values scatter about the glass's. The melts were cooled under a load, which was chosen to bring six trial glasses near their measured densities. So fast a quench leaves more disorder than a real glass has, and the composition may really crystallise or unmix. The cells were relaxed in r²SCAN+rVV10 at one k-point, without spin, first by VASP and then more tightly by our DFT code, which moved this cell's atoms by up to 0.46 Å. The density, the neighbours, the spectrum and HSE06's levels are our DFT code's, of the cells as it left them. The moduli, the formation energy and any dielectric constant are VASP's, of the cells as VASP had left them. A cell counts as relaxed if no force is over 0.15 eV/Å. A learned potential proposes how the ions follow a strain or a field, and directions in which it slides are pinned. That can leave one cell's modulus a fifth too high. The moduli are Voigt's averages, an upper bound. Neighbours are counted within 0.4 Å of the sum of their covalent radii but not across four-membered rings, and their means are over the atoms. The mean bond length averages each kind of bond's median. The formation energy is from the elements' crystals and molecules, whose runs had their own cutoff and k-meshes, with no correction. The electrons' responses are plain r²SCAN's. The spectrum is our DFT code's, of independent electrons on a 2×2×2 mesh, with the empty bands raised by HSE06's shift. Tauc's line is fitted where α is 100,000 to 400,000 per cm. The index is at 1550 nm, from that spectrum alone. The index leaves out the defects' absorption, below the Tauc gap or under 0.25 eV in r²SCAN. A nearly gapless cell's index can be a fifth from the others'. In plain r²SCAN this cell's gap is 0.28 eV at Γ, but 0.08 eV on the spectrum's mesh, so a gap at Γ overstates its band gap.", "check_against_measurements": {"summary": "Against measurements on chalcogenide films and glasses, this method's mean error, and its root-mean-square error in a change, were: density 3% low and 4% (32 cases, and 1 with no value); Young's modulus 14% low and 20% (32 cases); index 7% high and 11% (18 cases); dielectric constant κ 4% high and 24% (8 cases, and 2 with no value); Tauc gap 22% low and 29% (27 cases). Over amorphous materials of all sorts, they were 1% high and 2% for 50 bond lengths, and 1% high and 13% for 53 coordination numbers. Between like materials the Tauc gap did no better than predicting no change. There were too few cases to judge dielectric constant κ. No formation energy or thermal conductivity was compared. The check didn't have our DFT code's relaxation, spectra and levels, so the errors with those are untested.", "properties": {"density": {"bar": "met", "least_change_taken_as_resolved": "10%"}, "Young's modulus": {"bar": "missed, with an error in a change of 20%, against a bar of 13% and 44% for predicting no change", "least_change_taken_as_resolved": "22%"}, "refractive index": {"bar": "missed, with an error in a change of 11%, against a bar of 3.5% and 22% for predicting no change", "least_change_taken_as_resolved": "13%"}, "mean bond length": {"bar": "missed, with an error in a change of 2.7% among films, against a bar of 2% and 22% for predicting no change", "least_change_taken_as_resolved": "4%"}, "mean coordination number": {"bar": "missed, with an error in a change of 13% (15% among films), against a bar of 10% and 69% for predicting no change", "least_change_taken_as_resolved": "17%"}}, "failed": {"Tauc gap, between like materials": "an error in a change of 29%, against a bar of 9% and 24% for predicting no change"}}, "atoms_in_the_cell": {"As": 10, "S": 7, "Sb": 54, "Te": 31}, "density_g_per_cm3": 5.82, "youngs_modulus_gpa": null, "mean_coordination": 2.804, "mean_bond_length_angstrom": 2.824, "formation_energy_ev_per_atom": 0.03, "refractive_index": 5.292, "tauc_gap_ev": 0.44, "bulk_modulus_gpa": null, "shear_modulus_gpa": null, "hse06_gap_between_levels_at_gamma_ev": 0.42, "failures": ["It gave no response to a field. As VASP had left it, its gap in r²SCAN is under 0.25 eV, which is too narrow for a finite field."], "structure_from_the_learned_potential": {"cubic_cell_side_angstrom": 14.726, "positions_angstrom": {"As": [[1.961, 11.753, 0.068], [8.046, 11.418, 6.606], [7.036, 10.212, 4.692], [10.28, 10.782, 5.839], [9.318, 5.66, 2.903], [7.619, 9.619, 8.253], [1.926, 9.511, 7.439], [2.198, 3.193, 4.223], [4.319, 9.098, 7.422], [7.119, 6.684, 3.272]], "S": [[5.195, 2.03, 10.596], [2.037, 1.247, 8.789], [9.36, 7.434, 6.058], [1.017, 10.455, 4.132], [12.098, 7.034, 1.236], [1.827, 12.406, 9.606], [5.757, 1.243, 14.119]], "Sb": [[9.012, 5.986, 0.244], [10.463, 8.852, 7.763], [11.782, 9.838, 14.49], [14.659, 7.236, 13.613], [5.815, 4.394, 2.64], [13.295, 12.438, 1.217], [3.394, 2.302, 2.007], [11.657, 14.247, 2.795], [2.678, 9.415, 1.198], [2.274, 10.041, 11.703], [7.231, 3.632, 0.088], [3.848, 3.438, 8.997], [6.887, 7.966, 6.188], [14.034, 13.1, 12.627], [4.219, 13.18, 0.064], [5.382, 10.785, 9.162], [14.69, 8.305, 1.545], [1.02, 1.073, 0.752], [4.026, 2.605, 12.719], [7.263, 6.136, 11.043], [3.502, 14.227, 9.894], [1.213, 13.285, 2.158], [2.961, 0.856, 5.481], [13.491, 11.049, 8.438], [7.276, 0.241, 12.356], [1.263, 8.037, 5.212], [10.84, 3.337, 14.235], [7.721, 0.318, 7.887], [11.159, 12.109, 12.784], [13.088, 4.43, 1.74], [9.439, 12.389, 3.413], [3.747, 6.991, 9.266], [0.767, 5.756, 2.844], [4.146, 4.879, 5.17], [7.479, 10.973, 13.796], [10.098, 8.164, 12.696], [0.435, 1.978, 10.621], [13.366, 5.861, 7.917], [8.763, 4.177, 5.507], [1.221, 12.103, 7.224], [7.397, 13.944, 1.973], [12.43, 7.103, 11.326], [13.388, 10.52, 3.44], [2.735, 7.823, 13.461], [11.498, 1.616, 7.497], [0.077, 4.377, 14.023], [11.473, 12.747, 7.143], [11.264, 2.906, 4.894], [10.985, 7.708, 3.332], [8.896, 13.454, 14.261], [4.496, 10.857, 5.122], [1.198, 8.268, 9.718], [7.236, 2.256, 3.998], [11.274, 1.088, 10.796]], "Te": [[13.135, 8.789, 6.65], [2.652, 4.976, 0.828], [14.179, 10.298, 12.212], [12.267, 0.9, 13.594], [5.637, 8.477, 11.261], [13.249, 13.237, 4.978], [5.922, 11.313, 1.474], [13.525, 14.078, 9.975], [6.698, 7.633, 0.867], [2.215, 0.07, 12.415], [3.758, 7.556, 3.903], [2.047, 5.624, 7.148], [13.936, 3.003, 8.052], [9.59, 9.983, 1.666], [4.933, 12.886, 7.064], [4.26, 14.247, 3.348], [9.258, 0.03, 5.539], [12.723, 5.407, 5.146], [9.166, 1.844, 1.737], [14.036, 1.835, 2.836], [10.767, 6.003, 9.125], [9.428, 13.779, 10.004], [5.355, 12.328, 12.315], [8.84, 2.803, 12.189], [5.432, 5.199, 13.025], [12.522, 4.331, 12.0], [6.348, 5.165, 8.53], [8.954, 2.923, 8.293], [5.292, 2.093, 6.533], [1.986, 4.464, 11.124], [9.903, 10.372, 10.903]]}}, "structure_relaxed_by_dft": {"cubic_cell_side_angstrom": 14.862, "positions_angstrom": {"As": [[1.926, 11.903, 0.119], [8.222, 11.305, 6.637], [7.322, 9.95, 4.767], [10.519, 10.76, 5.904], [9.338, 5.921, 2.771], [7.862, 9.59, 8.406], [2.207, 9.645, 7.402], [2.25, 3.331, 4.24], [4.529, 8.981, 7.432], [7.149, 6.875, 3.307]], "S": [[5.15, 2.018, 10.813], [1.998, 1.38, 8.957], [9.572, 7.377, 6.001], [1.089, 10.532, 4.09], [12.137, 7.12, 1.145], [1.672, 12.68, 9.424], [5.723, 1.248, 14.318]], "Sb": [[8.859, 6.196, 0.144], [10.663, 8.797, 7.693], [11.811, 9.871, 14.39], [14.71, 7.356, 13.699], [5.903, 4.541, 2.701], [13.379, 12.533, 1.308], [3.515, 2.292, 2.117], [11.717, 14.299, 2.95], [2.644, 9.524, 1.115], [2.38, 10.245, 11.642], [7.18, 3.733, 0.089], [3.887, 3.5, 9.206], [7.126, 7.838, 6.401], [13.862, 13.169, 12.738], [4.223, 13.228, 0.283], [5.519, 10.75, 9.108], [14.818, 8.433, 1.483], [1.183, 1.04, 0.771], [3.955, 2.519, 12.914], [7.259, 6.247, 11.36], [3.425, 14.389, 9.905], [1.131, 13.392, 2.23], [2.908, 1.117, 5.72], [13.927, 10.958, 8.313], [7.239, 0.21, 12.632], [1.364, 8.148, 5.328], [10.876, 3.458, 14.292], [7.612, 0.22, 8.007], [11.065, 12.142, 12.725], [13.259, 4.542, 1.717], [9.434, 12.527, 3.52], [3.743, 7.128, 9.393], [0.718, 5.948, 2.863], [4.183, 5.004, 5.189], [7.545, 11.133, 14.056], [10.091, 8.352, 12.541], [0.392, 2.03, 10.79], [13.414, 5.701, 8.058], [8.88, 4.213, 5.609], [1.469, 12.166, 7.0], [7.527, 14.177, 2.076], [12.367, 7.014, 11.339], [13.585, 10.555, 3.474], [2.657, 8.008, 13.464], [11.468, 1.492, 7.377], [0.192, 4.528, 14.22], [11.698, 12.675, 7.285], [11.373, 2.985, 4.851], [11.02, 7.948, 3.13], [8.948, 13.629, 14.532], [4.811, 10.83, 4.904], [1.219, 8.536, 9.65], [7.325, 2.394, 4.046], [11.252, 1.149, 10.937]], "Te": [[13.354, 8.76, 6.618], [2.648, 5.164, 0.951], [14.479, 10.51, 12.243], [12.132, 1.0, 13.761], [5.73, 8.613, 11.449], [13.382, 13.364, 5.104], [5.985, 11.446, 1.715], [13.512, 14.308, 10.129], [6.675, 7.859, 0.916], [2.201, 14.8, 12.419], [3.801, 7.619, 3.919], [2.125, 5.729, 7.27], [13.946, 2.891, 8.164], [9.775, 10.207, 1.55], [5.124, 12.784, 6.99], [4.188, 14.693, 3.631], [9.282, 14.732, 5.777], [12.897, 5.354, 5.265], [9.249, 1.891, 1.948], [14.15, 1.892, 2.627], [10.767, 5.879, 9.173], [9.399, 13.987, 10.231], [5.353, 12.431, 12.653], [8.791, 2.827, 12.425], [5.347, 5.165, 13.222], [12.692, 4.333, 12.207], [6.477, 5.198, 8.868], [8.995, 2.85, 8.252], [5.319, 2.209, 6.836], [1.944, 4.511, 11.309], [10.851, 10.29, 10.571]]}}, "structure_as_vasp_had_left_it": {"cubic_cell_side_angstrom": 14.861, "positions_angstrom": {"As": [[1.879, 11.891, 0.082], [8.266, 11.251, 6.696], [7.366, 9.953, 4.792], [10.56, 10.719, 5.938], [9.343, 5.904, 2.799], [7.902, 9.465, 8.402], [2.278, 9.661, 7.399], [2.248, 3.334, 4.253], [4.608, 8.985, 7.435], [7.147, 6.872, 3.288]], "S": [[5.148, 2.022, 10.809], [2.019, 1.381, 8.951], [9.617, 7.341, 6.051], [1.096, 10.56, 4.086], [12.146, 7.129, 1.185], [1.678, 12.697, 9.417], [5.706, 1.25, 14.319]], "Sb": [[8.906, 6.17, 0.158], [10.732, 8.758, 7.751], [11.83, 9.923, 14.389], [14.69, 7.367, 13.717], [5.902, 4.53, 2.671], [13.352, 12.571, 1.298], [3.507, 2.312, 2.106], [11.682, 14.326, 2.969], [2.631, 9.531, 1.108], [2.314, 10.244, 11.632], [7.186, 3.718, 0.086], [3.845, 3.493, 9.206], [7.143, 7.772, 6.361], [13.887, 13.172, 12.697], [4.178, 13.233, 0.201], [5.619, 10.691, 9.184], [14.799, 8.438, 1.51], [1.163, 1.063, 0.757], [3.954, 2.532, 12.914], [7.305, 6.257, 11.353], [3.448, 14.389, 9.933], [1.131, 13.401, 2.205], [2.923, 1.095, 5.71], [13.982, 10.925, 8.279], [7.239, 0.215, 12.629], [1.398, 8.204, 5.304], [10.866, 3.43, 14.335], [7.481, 0.264, 7.993], [11.043, 12.223, 12.766], [13.257, 4.542, 1.735], [9.432, 12.476, 3.535], [3.779, 7.128, 9.396], [0.731, 5.949, 2.885], [4.2, 5.021, 5.183], [7.55, 11.136, 14.057], [10.092, 8.345, 12.585], [0.365, 2.05, 10.745], [13.434, 5.639, 8.076], [8.88, 4.229, 5.532], [1.508, 12.183, 6.99], [7.446, 14.081, 2.148], [12.39, 7.049, 11.35], [13.571, 10.591, 3.487], [2.637, 8.007, 13.458], [11.37, 1.437, 7.35], [0.177, 4.531, 14.224], [11.73, 12.651, 7.315], [11.368, 2.954, 4.824], [11.018, 7.95, 3.173], [8.922, 13.658, 14.59], [4.857, 10.828, 4.962], [1.228, 8.517, 9.608], [7.336, 2.367, 4.0], [11.239, 1.201, 10.905]], "Te": [[13.397, 8.729, 6.57], [2.655, 5.175, 0.958], [14.381, 10.495, 12.151], [12.161, 1.013, 13.735], [5.742, 8.613, 11.513], [13.388, 13.366, 5.107], [5.946, 11.446, 1.681], [13.508, 14.333, 10.104], [6.715, 7.849, 0.878], [2.18, 14.816, 12.431], [3.856, 7.675, 3.917], [2.182, 5.732, 7.273], [13.948, 2.834, 8.119], [9.768, 10.207, 1.56], [5.197, 12.794, 7.049], [4.174, 14.682, 3.594], [9.204, 14.705, 5.813], [12.901, 5.326, 5.274], [9.269, 1.851, 1.892], [14.145, 1.884, 2.654], [10.79, 5.848, 9.204], [9.386, 14.032, 10.241], [5.362, 12.405, 12.601], [8.801, 2.811, 12.418], [5.364, 5.167, 13.209], [12.687, 4.368, 12.224], [6.475, 5.246, 8.858], [8.949, 2.886, 8.209], [5.346, 2.245, 6.77], [1.955, 4.536, 11.278], [10.418, 10.434, 10.654]]}}, "notes_on_the_results": {"why_null": "Values of youngs_modulus_gpa, bulk_modulus_gpa and shear_modulus_gpa that aren't known to be sound are left out."}, "run_times": ["melt and quench on a learned NEP in LAMMPS, and an anneal on PET-MAD-S 1.6, 6 runs (98 to 102 atoms): 1,077 to 1,927 s each on 4 vCPUs (AMD EPYC).", "r²SCAN+rVV10 relaxation in our DFT code, 6 runs (98 to 102 atoms): 105 to 197 s each on 8 vCPUs (AMD EPYC).", "r²SCAN optical spectrum and HSE06 levels in our DFT code, 6 runs (98 to 102 atoms): 122 to 204 s each on 16 vCPUs (AMD EPYC)."]}